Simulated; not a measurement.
{"formula": "Rh2AuAl8", "space_group": "C2/m", "property": "electric field gradients and quadrupole couplings", "method": {"name": "r²SCAN", "program": "dft", "known_error": "These runs use's own PAW data, which differ from the ground state's."}, "notes": ["The gradients are for atoms at rest. Vzz is the tensor's principal value of largest size. A coupling is the size of eQVzz/h, for the isotope's tabulated quadrupole moment Q (Stone, IAEA, INDC(NDS)-0833, 2021). A site's number counts its element's sites in the structure's order.", "Spin–orbit coupling is left out, which can move the gradients at and beside Au. In our tests it moved some heavy elements' by next to nothing, and Bi's in Bi₂Se₃ by over half."], "caution": "Some of these results are doubtful; see the notes after them.", "values": {"sites": {"Rh": {"Vzz_1e21_V_per_m2": -1.45, "asymmetry": 0.86}, "Au": {"Vzz_1e21_V_per_m2": 11.4, "asymmetry": 0.13, "Vzz_axis": "at 57° to its shortest bond (to Al)", "isotope": "197Au", "quadrupole_coupling_size_MHz": 151, "highest_NQR_line_MHz": 75.8}, "Al1": {"Vzz_1e21_V_per_m2": -2.29, "asymmetry": 0.44, "isotope": "27Al", "quadrupole_coupling_size_MHz": 8.13, "highest_NQR_line_MHz": 2.35}, "Al2": {"Vzz_1e21_V_per_m2": 4.55, "asymmetry": 0.66, "isotope": "27Al", "quadrupole_coupling_size_MHz": 16.1, "highest_NQR_line_MHz": 4.51}, "Al3": {"Vzz_1e21_V_per_m2": -2.66, "asymmetry": 0.85, "isotope": "27Al", "quadrupole_coupling_size_MHz": 9.43, "highest_NQR_line_MHz": 2.56}}}, "structure": {"cell": {"a": 6.984, "b": 13.739, "c": 4.759, "beta": 132.23}, "sites": [["Rh", "4g", 0, 0.3391, 0], ["Au", "2a", 0, 0, 0], ["Al", "4h", 0, 0.1065, 0.5], ["Al", "4i", 0.4458, 0, 0.6984], ["Al", "8j", 0.2443, 0.3182, 0.7494]], "relaxed_in": "r²SCAN", "starting_structure": "a calculated one from the Alexandria database"}, "ground_state": {"method": "r²SCAN", "program": "dft", "energy_above_hull_meV_per_atom": 112, "magnetic_order": "none"}, "notes_on_the_results": {"notes": ["At Au, a coarser mesh of k-points changes the gradient by 6%.", "By Löwdin's projections in the DFT code, Au's d orbitals hold 9.50 electrons, and dxy + dx²−y² − (dxz + dyz)/2 − dz² is −0.05, with z along the axis of Vzz. These counts move charge from anions to cations, so they compare only between sites with like neighbours, and to about 0.03 electron. A positive imbalance makes Vzz more positive, but uneven p orbitals, which aren't counted, often outweigh it.", "The gradient at Au is less sure than the known error says. Those of linear gold(I) were 11 to 38% too small, and those of square-planar gold(III) up to 1.9 mm/s off, most of all where the measured one is near zero.", "At Rh, Al1, Al2 and Al3, a coarser mesh of k-points may change the gradient by up to a quarter, or by 0.04 × 10²¹ V/m² where it is small.", "Where the asymmetry is near 1, Vzz's sign and axis say little."]}, "run_times": {"this_property": ["r²SCAN single point with electric field gradients (11 atoms, 1,080 k-points): 79 s on 4 vCPUs (Intel Xeon).", "r²SCAN single point with electric field gradients on a coarser k-mesh as a check (11 atoms, 540 k-points): 85 s on 4 vCPUs (Intel Xeon).", "r²SCAN single point (11 atoms, 540 k-points): 24 s on 16 vCPUs (Intel Xeon).", "Together these used 17 vCPU-minutes."]}}